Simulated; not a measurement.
{"formula": "LaOs2Si2", "space_group": "I4/mmm", "property": "optical response and colour of a metal", "method": {"name": "r²SCAN", "program": "dft", "known_error": "In our tests on 21 metals, its reflectance near 633 nm missed the measured one by 4 percentage points in the median, but by 19 to 28 in copper, TiN and AuAl₂, and in an earlier test by 38 in VN."}, "notes": ["The spectrum is that of independent particles, without local fields or spin–orbit coupling. The free electrons' damping isn't calculated, but taken as 0.1 eV. The transitions between bands are smeared by 0.1 eV, and their lifetimes, which would smooth peaks and dips, are left out.", "A reflectance is a flat surface's at normal incidence, and the colour is that of its mirror reflection in daylight. They and ε are means over polarisations. The film is free-standing and has that mean ε, and the sunlight is AM1.5G. The sphere is far smaller than the wavelength, and a value for a range is a mean over photon energy. The dip is the lowest clear local minimum from 390 to 750 nm, and its place is only rough.", "r²SCAN misplaces the f levels of La, so the transitions from or to them are unreliable.", "The lowest plasmon is taken as the first energy at which ε₁ rises through zero with an ε₂ under 2, or under 5 if that zero is sharp. The strongest peak of energy loss can lie far higher. Over 8 eV ε₁ often grazes zero, so the plasmon can be many eV wide, and another zero could have counted. Its energy hasn't been tested against measurement."], "values": {"unscreened_plasma_energy_of_free_electrons_eV": 4.24, "least_unscreened_plasma_energy_over_polarisations_eV": 3.47, "polarisation_of_plasmon_and_onset": "along c", "lowest_plasmon_eV": 16.52, "interband_onset_eV": null, "reflectance_percent": {"450 nm": 39, "550 nm": 39, "633 nm": 35, "650 nm": 36}, "permittivity_at_633_nm": {"ε1": 5.2, "ε2": 9.1}, "dip_in_reflectance": {"wavelength_nm": 630, "reflectance_percent": 35}, "interband_ε2": {"0.5 eV": 35, "0.75 eV": 33, "1 eV": 22, "1.25 eV": 12, "1.5 eV": 11, "2 eV": 8.9, "3 eV": 10, "5 eV": 10}, "colour_CIELAB": {"L*": 68, "a*": -4, "b*": -1, "C*": 4}, "sunlight_absorbed_by_an_opaque_piece_percent": 52, "daylight_through_a_10_nm_film_percent": 38, "width_of_hyperbolic_range_eV": 0.0, "absorption_of_a_small_sphere_in_water_um2_per_um3": {"400 to 700 nm": 14, "700 to 1350 nm": 9.3}, "mean_interband_ε2_from_800_to_2500_nm": 22}, "structure": {"cell": {"a": 4.234, "c": 10.019}, "sites": [["La", "2a", 0, 0, 0], ["Os", "4d", 0, 0.5, 0.25], ["Si", "4e", 0, 0, 0.3612]], "relaxed_in": "r²SCAN", "starting_structure": "a calculated one from the Materials Project"}, "ground_state": {"method": "r²SCAN", "program": "dft", "energy_above_hull_meV_per_atom": 0, "magnetic_order": "none"}, "notes_on_the_results": {"notes": ["The free electrons' plasma energy is 4.24 eV (3.5 across c and 5.5 along c). The plasmon is given for light polarised along c, where the crystal conducts best. That polarisation's ε₁ first rises through zero at 1.71 eV, but with an ε₂ of 9.4 that is too damped to count as a plasmon. The lowest zero that is sharp, or has little loss, is the plasmon at 16.52 eV.", "Up to 8 eV, the mean ε₂ of the transitions between bands has local peaks of 38 at 0.6 eV, 13 at 2.6 eV and 12 at 5.4 eV. For light polarised along c, the ε₂ of the transitions between bands is already over 1 at 0.3 eV, the lowest energy that is looked at, so no onset is given. A clear window, in which it stays under 1 just above the plasmon, is looked for only where the plasmon lies under 5 eV.", "At 633 nm, depending on the polarisation, it reflects 33% across c and 40% along c, a contrast of 7 points.", "Between 0.5 and 5 eV, a small sphere of it in water absorbs with its most prominent peak at 1.66 eV, where its cross-section for each volume is 13 μm² per μm³ and ε is −0.67 + 9.5i for the polarisation that absorbs most. By 5 eV that cross-section has risen further, to 34. The sphere's plasmon needs ε₁ near −3.5 and a small ε₂.", "From 6.73 eV to 7.28 eV, ε₁ is negative for one polarisation and positive for another, and that is the widest of several such stretches. But to count as hyperbolic it has to be larger in size than ε₂ in both, and no such range is 0.05 eV wide. Within that stretch it comes nearest at 7.15 eV, where ε is 0.46 + 7.7i across c and −0.36 + 6.1i along c."]}, "run_times": {"this_property": ["r²SCAN single point with independent-particle optics (5 atoms, 600 k-points, 49 empty bands): 2.8 min on 4 vCPUs (AMD EPYC)."]}}